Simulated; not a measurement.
{"formula": "BeZnSi2P4", "space_group": "I-4", "property": "point defect", "of": {"defect": "Zn on Be's site"}, "method": {"name": "HSE06 supercell at one k-point, with the atoms held where r²SCAN left them after a search in PBEsol, and corrected for its size", "program": "VASP 6.6.1, with our DFT code for the band gap and the permittivities, and pydefect 0.10.1 for the correction", "known_error": "This sort of defect wasn't checked systematically, but donors' levels deeper than 0.1 eV were 0.3 eV from measured ones on average, and anion vacancies' 0.5 eV."}, "notes": ["Charges from +2 to −2 were calculated, in a supercell of 48 atoms whose images lie 9.8 Å apart. There, at one mean-value k-point, away from Γ, VASP relaxed 14 defect structures with PBEsol, and then, with r²SCAN, the best at each charge that the defect held. A relaxation stops, often at its first step in the second functional, once it is predicted to gain under 4 meV more in the first or 8 meV in the second, and that gain is counted. One that runs out of steps may have up to 50 meV left. The size correction (after Kumagai and Oba) uses a static permittivity of 10.5 to 10.8 by axis.", "VASP then ran HSE06 on one of the defect's structures and on the perfect cell, with the atoms held. Those are the states that were stable in r²SCAN or might become so, and the hybrid hasn't tested any other charge. The valence-band top is the perfect cell's highest level, moved by r²SCAN's step from its k-point to the true top, and the gap of 2.0 eV is HSE06's by our DFT code.", "An electron that might trap itself beside it wasn't sought. Only the nearest neighbours are listed, so longer bonds may be left out.", "The remaining notes are on the crystal's structure and ground state.", "The gap in r²SCAN is typically 20 to 30% too narrow, by our tests."], "values": {"host_band_gap_eV": 1.97, "stable_charges": [0], "transition_levels": []}, "structure": {"cell": {"a": 5.242, "c": 10.356}, "sites": [["Be", "2a", 0, 0, 0], ["Zn", "2c", 0, 0.5, 0.25], ["Si", "2b", 0, 0, 0.5], ["Si", "2d", 0, 0.5, 0.75], ["P", "8g", 0.2372, 0.2519, 0.8803]], "relaxed_in": "r²SCAN", "starting_structure": "a calculated one from the Open Quantum Materials Database"}, "ground_state": {"method": "r²SCAN", "program": "our DFT code", "energy_above_hull_meV_per_atom": 10, "magnetic_order": "none"}, "notes_on_the_results": {"notes": ["The defect is neutral at every Fermi level, with no level found in the gap. No positive state was found to be stable in the gap. No negative state was found to be stable in the gap.", "Counting from the valence-band top, the study from r²SCAN's energies, in the same gap, has no level in the gap.", "At a charge of 0, it has 4 P at 2.34 Å, where Be had 4 P at 2.20 Å."]}, "run_times": {"this_property": ["Our DFT code, r²SCAN single point (8 atoms, 75 k-points): 6 s on 4 vCPUs (AMD EPYC).", "Our DFT code, HSE06 single point with band energies (8 atoms, 75 k-points, bands at 4 k-points): 61 s on 16 vCPUs (AMD EPYC).", "Our DFT code, r²SCAN single point with band energies (8 atoms, 128 k-points, bands at 4 k-points): 9 s on 4 vCPUs (AMD EPYC).", "Our DFT code, r²SCAN DFPT Γ-point phonons, permittivity and Born charges with their ground state (8 atoms, 5×5×5 k-mesh, further k-points of its own for the field's response): 15 s on 16 vCPUs (AMD EPYC).", "pydefect, finite-size charge corrections, 11 runs: 2 to 3 s each on 4 vCPUs (AMD EPYC), summing to 31 s.", "Its runs, timed or not, include those on the perfect crystal, and the semilocal search for the defect's structures."]}}